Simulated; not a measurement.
{"formula": "Mg14MnFeO16", "space_group": "Pmmm", "property": "Bader charges", "method": {"name": "r²SCAN+U (U = 1.7 eV on Mn and 2.5 eV on Fe), with Bader's analysis of the density", "program": "our DFT code", "known_error": "In our tests on over 100 crystals, our DFT code's and VASP's mean charges of an element differed by 0.01 e in the median, and by about 0.3 e at most, in perchlorates, where our DFT code's match a calculation with all the electrons."}, "notes": ["Sites are numbered by element in the order of the structure's list, and are given only where an element's atoms differ by 0.05 e or more.", "A Bader charge is not an oxidation state: in a salt it's usually smaller, and in an alloy it also counts how the atoms share the space.", "Our own script averages the atoms' charges, and gives any maximum of the density on a bond between two like atoms of a non-metal or metalloid to those atoms.", "The remaining notes are on the crystal's structure and ground state.", "In our tests on oxides, the gap in r²SCAN with a U missed measured ones by 0.5 eV on average, and was about as often too wide as too narrow.", "r²SCAN+U can choose the wrong magnetic order, or give one to a crystal that really has none."], "caution": "The crystal's structure or ground state is in some doubt; see the notes after the results.", "structure": {"cell": {"a": 4.243, "b": 8.442, "c": 8.485}, "sites": [["Mg", "1a", 0, 0, 0], ["Mg", "1e", 0, 0.5, 0], ["Mg", "2o", 0.5, 0.2507, 0], ["Mg", "2p", 0.5, 0.2521, 0.5], ["Mg", "2s", 0.5, 0, 0.2476], ["Mg", "2t", 0.5, 0.5, 0.2501], ["Mg", "4u", 0, 0.2513, 0.2473], ["Mn", "1c", 0, 0, 0.5], ["Fe", "1g", 0, 0.5, 0.5], ["O", "1b", 0.5, 0, 0], ["O", "1d", 0.5, 0, 0.5], ["O", "1f", 0.5, 0.5, 0], ["O", "1h", 0.5, 0.5, 0.5], ["O", "2m", 0, 0.2497, 0], ["O", "2n", 0, 0.2558, 0.5], ["O", "2q", 0, 0, 0.2427], ["O", "2r", 0, 0.5, 0.2415], ["O", "4v", 0.5, 0.2496, 0.251]], "relaxed_in": "r²SCAN+U (U = 1.7 eV on Mn and 2.5 eV on Fe)", "starting_structure": "a calculated one from the Materials Project"}, "values": {"mean_charges_e": {"Mg": 1.74, "Mn": 1.47, "Fe": 1.39, "O": -1.7}, "charges_of_unlike_sites_e": {"O1": -1.74, "O2": -1.65, "O3": -1.74, "O4": -1.63, "O5": -1.74, "O6": -1.64, "O7": -1.7, "O8": -1.69, "O9": -1.74}, "mean_basin_volumes_Å3": {"Mg": 4.5, "Mn": 9.0, "Fe": 8.8, "O": 13.9}}, "ground_state": {"method": "r²SCAN+U", "program": "our DFT code", "energy_above_hull_meV_per_atom": 13, "magnetic_order": "antiferromagnetic"}, "notes_on_the_results": {"notes": ["The remaining notes are on the crystal's structure and ground state.", "The lowest calculated mixture of competing phases rests on the fitted energy of Fe, with which that metal's compounds are usually off by 0.1 eV for each of its atoms, and seldom by over 0.3. Alloys and other metal-rich compounds of Fe are left out in r²SCAN+U, and one of them might lower the mixture."]}, "run_times": {"this_property": ["Our DFT code, r²SCAN+U single point with Bader charges (64 atoms, 72 k-points, spin-polarised): 70 s on 16 vCPUs (AMD EPYC)."]}}